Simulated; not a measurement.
{"formula": "Ca2CoIr3", "space_group": "R-3m", "property": "relaxed structure and formation energy", "method": {"name": "r²SCAN", "program": "dft", "known_error": "On magnetic metals in our tests, it missed measured formation enthalpies by 0.08 eV per atom and volumes by 2% on average. Its competing phases and elements may have used any of our builds. Put on one zero, their energies agreed within 0.13 meV per atom in nine of ten, but about one magnetic run in fifty ended in another state."}, "notes": ["A learned potential took the relaxation's first steps, and DFT finished it. No distortion of lower symmetry was looked for, except any that an order of spins or orbitals brings, so the crystal may be unstable against one.", "The values with spin–orbit coupling rest on a further run, with no atom moved and the spins started along c. All the others leave it out.", "The hull is built from a list of measured and predicted phases of these elements, in the same method. Most of those were relaxed by a learned potential and then loosely by DFT, which in a few left the potential's cell as it was.", "In our tests the cohesive energies of 22 transition metals missed by 0.4 eV per atom on average, and a compound carries its elements' errors in proportion.", "The states at the Fermi level are averaged over about 0.1 eV.", "Our list of phases has no other structure of this formula, so none was compared.", "r²SCAN puts the magnetic metals Cr, Fe and Co too low in energy beside many of their compounds, so one that has been made can seem unstable, most of all where that element is among its competing phases. In our tests, the formation energies of CoSb, Co₂P, Zr₂Co, HfCo₂, FeGe, FeSi and Cr₃Si lay about 0.1 to 0.2 eV per atom above measured ones, but those of Pt's alloys with Cr or Fe (CrPt₃, FePt, FePt₃ and Fe₃Pt) lay about as far below.", "r²SCAN can give a metal moments that are too large, or that the real one lacks, and can choose the wrong order."], "structure": {"cell": {"a": 5.343, "c": 12.512}, "sites": [["Ca", "6c", 0, 0, 0.3757], ["Co", "3a", 0, 0, 0], ["Ir", "9d", 0.5, 0, 0.5]], "relaxed_in": "r²SCAN", "before_relaxation": {"source": "a calculated one from the Alexandria database", "space_group": "R-3m", "cell": {"a": 5.367, "c": 12.578}, "sites": [["Ca", "6c", 0, 0, 0.3754], ["Co", "3a", 0, 0, 0], ["Ir", "9d", 0.5, 0, 0.5]]}}, "values": {"formation_energy_eV_per_atom": -0.402, "energy_above_hull_meV_per_atom": 23, "cohesive_energy_eV_per_atom": 5.45, "band_gap_eV": 0.0, "states_at_fermi_level_per_eV_per_atom": 0.74, "unenhanced_sommerfeld_coefficient_mJ_per_K2_per_mol_of_atoms": 1.75, "density_g_per_cm3": 11.53, "volume_Å3_per_atom": 17.18, "magnetic_order": "ferromagnetic", "kind_of_order_is_decided_in_this_method": true, "net_moment_μB_per_formula_unit": 1.75, "formation_energy_with_spin_orbit_eV_per_atom": -0.407, "band_gap_with_spin_orbit_eV": 0.0, "states_at_fermi_level_with_spin_orbit_per_eV_per_atom": 0.84, "dimensions_of_bonding": 3, "is_polar": false, "nearest_neighbours_Å": {"Co–Ir": 2.59, "Ca–Ir": 3.04}, "neighbours": {"Ca": "9 Ir (3 at 3.04 and 6 at 3.09 Å), 4 Ca (1 at 3.11 and 3 at 3.26 Å) and 3 Co at 3.13 Å", "Co": "6 Ir at 2.59 Å and 6 Ca at 3.13 Å [icosahedron]", "Ir": "2 Co at 2.59 Å, 4 Ir at 2.67 Å and 6 Ca (2 at 3.04 and 4 at 3.09 Å) [icosahedron]"}, "lowest_mixture_of_other_formulas": [{"formula": "CaIr2", "space_group": "P6_3/mmc", "share_of_atoms": 0.688, "formation_energy_eV_per_atom": -0.545, "structure_is_by_analogy": true}, {"formula": "Co", "share_of_atoms": 0.167}, {"formula": "Ca5Ir2", "space_group": "C2/c", "share_of_atoms": 0.146, "formation_energy_eV_per_atom": -0.347, "structure_is_from": "Alexandria"}], "energy_above_that_mixture_meV_per_atom": 23}, "notes_on_the_results": {"notes": ["The formation energy is relative to fcc Ca, ferromagnetic fcc Co (lower in r²SCAN than its usual form) and fcc Ir."]}, "run_times": {"relaxation_and_ground_state": ["The learned potential PET-OMat, first guess at the structure, which DFT may not use (6 atoms): 7 s on 4 vCPUs (AMD EPYC).", "r²SCAN single point, 6 runs: from 9 s (6 atoms, 448 k-points, light settings) to 32 s (12 atoms, 256 k-points, spin-polarised, light settings) on 4 vCPUs, summing to 99 s.", "r²SCAN single point, 6 runs (spin-polarised): from 15 s (12 atoms, 256 k-points, light settings) to 2.1 min (24 atoms, 256 k-points) on 16 vCPUs (AMD EPYC), summing to 5.5 min.", "r²SCAN relaxation, 5 runs (spin-polarised): from 10 s (6 atoms, 7×7×7 k-mesh, 4 steps) to 3.8 min (24 atoms, 98 k-points, 9 steps) on 16 vCPUs (AMD EPYC), summing to 6.0 min.", "r²SCAN single point with band energies (6 atoms, 1,024 k-points, bands at 247 k-points, spin-polarised): 20 s on 16 vCPUs (AMD EPYC).", "r²SCAN single point with density of states (6 atoms, 6×6×6 k-mesh, 12×12×12 k-mesh for the density of states, spin-polarised): 12 s on 16 vCPUs (AMD EPYC).", "r²SCAN+SOC single point with density of states (6 atoms, 6×6×6 k-mesh, 12×12×12 k-mesh for the density of states): 23 s on 16 vCPUs (AMD EPYC).", "Together these used 3.4 vCPU-hours."]}}